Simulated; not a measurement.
{"formula": "Sc5HfAl4", "space_group": "P4/mmm", "property": "relaxed structure and formation energy", "method": {"name": "r²SCAN", "program": "dft", "known_error": "On alloys and other crystals with few anions or none in our tests, it missed measured formation enthalpies by 0.05 eV per atom and volumes by 1.5% on average. Its competing phases and elements may have used any of our builds. Put on one zero, their energies agreed within 0.13 meV per atom in nine of ten, but about one magnetic run in fifty ended in another state."}, "notes": ["The values with spin–orbit coupling rest on a further run, with no atom moved. All the others leave it out.", "The hull is built from a list of measured and predicted phases of these elements, in the same method. Most of those were relaxed by a learned potential and then loosely by DFT, which in a few left the potential's cell as it was.", "In our tests the cohesive energies of 22 transition metals missed by 0.4 eV per atom on average, and a compound carries its elements' errors in proportion.", "The states at the Fermi level are averaged over about 0.1 eV.", "A label such as Sc1 counts that element's sites, in the structure's order.", "The formation energy is relative to hcp Sc (ferromagnetic in r²SCAN, unlike the real metal; the moments lower that metal by about 40 meV per Sc atom), hcp Hf and fcc Al.", "Our list of phases has no other structure of this formula, so none was compared."], "values": {"formation_energy_eV_per_atom": -0.37, "energy_above_hull_meV_per_atom": 49, "cohesive_energy_eV_per_atom": 4.46, "band_gap_eV": 0.0, "states_at_fermi_level_per_eV_per_atom": 0.63, "unenhanced_sommerfeld_coefficient_mJ_per_K2_per_mol_of_atoms": 1.49, "density_g_per_cm3": 4.24, "volume_Å3_per_atom": 20.03, "magnetic_order": "none", "formation_energy_with_spin_orbit_eV_per_atom": -0.371, "band_gap_with_spin_orbit_eV": 0.0, "states_at_fermi_level_with_spin_orbit_per_eV_per_atom": 0.62, "dimensions_of_bonding": 3, "is_polar": false, "nearest_neighbours_Å": {"Sc–Al": 2.92, "Sc–Hf": 3.14}, "neighbours": {"Sc1": "8 Al at 2.92 Å and 6 Sc (4 at 3.34 and 2 at 3.44 Å)", "Sc2": "8 Al (4 at 2.92 and 4 at 2.93 Å) and 6 Sc (4 at 3.34, 1 at 3.44 and 1 at 3.49 Å)", "Sc3": "4 Al at 2.93 Å, 4 Hf at 3.14 Å and 5 Sc (4 at 3.34 and 1 at 3.49 Å)", "Hf": "8 Sc at 3.14 Å and 4 Hf at 3.34 Å", "Al1": "8 Sc at 2.92 Å", "Al2": "8 Sc at 2.93 Å"}, "shortest_distances_of_other_pairs_Å": {"Al–Al": 3.34, "Hf–Al": 3.82}, "lowest_mixture_of_other_formulas": [{"formula": "Sc2Al", "space_group": "P6_3/mmc", "share_of_atoms": 0.525, "formation_energy_eV_per_atom": -0.376, "structure_is_from": "the Materials Project"}, {"formula": "ScAl", "space_group": "Pbam", "share_of_atoms": 0.3, "formation_energy_eV_per_atom": -0.479, "structure_is_from": "OQMD"}, {"formula": "Hf4Al3", "space_group": "P6/mmm", "share_of_atoms": 0.175, "formation_energy_eV_per_atom": -0.446, "structure_is_from": "the Materials Project"}], "energy_above_that_mixture_meV_per_atom": 49}, "structure": {"cell": {"a": 3.335, "c": 18.008}, "sites": [["Sc", "1a", 0, 0, 0], ["Sc", "2g", 0, 0, 0.1912], ["Sc", "2g", 0, 0, 0.3847], ["Hf", "1d", 0.5, 0.5, 0.5], ["Al", "2h", 0.5, 0.5, 0.0955], ["Al", "2h", 0.5, 0.5, 0.2877]], "relaxed_in": "r²SCAN", "before_relaxation": {"source": "a calculated one from the Alexandria database", "space_group": "P4/mmm", "cell": {"a": 3.234, "c": 19.248}, "sites": [["Sc", "1a", 0, 0, 0], ["Sc", "2g", 0, 0, 0.1938], ["Sc", "2g", 0, 0, 0.3879], ["Hf", "1d", 0.5, 0.5, 0.5], ["Al", "2h", 0.5, 0.5, 0.097], ["Al", "2h", 0.5, 0.5, 0.2904]]}}, "notes_on_the_results": {"notes": ["DFT reaches this structure both by itself and after a learned potential has taken the relaxation's first steps. No distortion of lower symmetry was looked for, except any that an order of spins or orbitals brings, so the crystal may be unstable against one.", "No lower state came from starting with parallel spins."]}, "run_times": {"relaxation_and_ground_state": ["The learned potential PET-MAD, first guess at the structure, which DFT may not use (10 atoms): 12 s on 4 vCPUs (AMD EPYC).", "r²SCAN single point, 6 runs (10 atoms): from 10 s (162 k-points, light settings) to 23 s (50 k-points, spin-polarised) on 4 vCPUs (AMD EPYC), summing to 98 s.", "r²SCAN relaxation (10 atoms, 196 k-points, 5 steps): 9 s on 16 vCPUs (AMD EPYC).", "r²SCAN relaxation (10 atoms, 72 k-points, 5 steps): 13 s on 4 vCPUs (AMD EPYC).", "r²SCAN single point with band energies (10 atoms, 288 k-points, bands at 126 k-points): 9 s on 16 vCPUs (AMD EPYC).", "r²SCAN single point with density of states (10 atoms, 98 k-points, 784-point k-mesh for the density of states): 14 s on 4 vCPUs (AMD EPYC).", "r²SCAN+SOC single point with density of states (10 atoms, 98 k-points, 784-point k-mesh for the density of states): 25 s on 16 vCPUs (AMD EPYC).", "Together these used 21 vCPU-minutes."]}}